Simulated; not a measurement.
{"fragment": "CH3CC", "formula": "C3H3", "face": "γ-TiAl(110)", "about": "Part of a network of reactions for the thermal atomic layer deposition of TiAl on itself. The slab was cut from the crystal at rev-vdW-DF2's lattice (a = 2.808, c = 4.064 Å), and is 8.4 Å thick, with its lowest 57% of atoms held and Al outermost. Its indices are those of the usual four-atom cell, whose a is √2 times that one. In rev-vdW-DF2 it had the lowest surface energy, by only 1 to 3%, of 8 endings of 5 low-index faces that aren't polar, each in its smallest cell, at chemical potentials midway between those of the film's equilibria with its two neighbouring solids. In rev-vdW-DF2's tests of this slab with Cl, CO and an adatom, a finer k-mesh than the energies' moved an energy of adsorption by up to 0.02 eV (1.3%), a wider cell (where the site was the same) by 0.02 eV (1.4%), and more held layers by 0.09 eV (6.0%), where the percentages are of those energies' mean size. The film is taken to be this form of the crystal, though it may grow in another, or be amorphous. The clean slab has no moment in rev-vdW-DF2, but r²SCAN+rVV10 has a magnetic state that is 5 meV an atom lower, which isn't used.", "method": "Plane-wave PAW DFT. rev-vdW-DF2 made the structures and vibrations, from starts that learned potentials proposed, and r²SCAN+rVV10, optB88-vdW and RPBE are single points on those structures. optB88-vdW is close kin to rev-vdW-DF2, so their agreement shows little, and RPBE has no dispersion, so it binds large fragments too weakly. A star marks what is adsorbed. Each fragment is alone in its cell on a clean face, where a film that grows is crowded and rough. Energies are electronic, with no zero-point energy unless they say so. The slab is Al48Ti36, with its lowest 48 atoms held, in a cell of 1.37 nm² by 25 Å, with a dipole correction. Its k-mesh is 2×2 shifted for structures and 3×3 for energies, which are extrapolated from a Gaussian smearing of 0.2 eV. Each energy had a search for lower electronic states. rev-vdW-DF2's also tested for a magnet, and the other methods have spin only where it found one. Free molecules and solids were relaxed in rev-vdW-DF2 too, in cells and meshes of their own, and each method has one cutoff for them and the slab. Atoms count as bonded within 1.22 times the sum of their covalent radii plus 0.1 Å, and hollows of different stacking aren't told apart. Wavenumbers are with the slab held still, so by the reduced mass the stretch of a bond to one of its atoms is too low, by up to about half where that atom is much the lighter.", "search": "The learned potential PET-MAD relaxed 112 starts, which were made by docking it at random sites. It then tried 64 changes to the lowest. Another learned potential relaxed 144 more starts. DFT relaxed 2 of the proposed structures.", "known_errors": ["Against 9 binding energies of H, O and small molecules on Ru, Rh and Ir, derived from measurements, the mean absolute error was 0.33 eV (29% of the mean size) in rev-vdW-DF2, 0.49 (43%) in r²SCAN+rVV10, 0.33 (29%) in optB88-vdW and 0.29 (25%) in RPBE. In rev-vdW-DF2, all of them were too strong. RPBE's error is mostly that of NH₃ and two alkanes, which it binds too weakly or not at all. In rev-vdW-DF2, 7 differences between them of over 0.2 eV (0.61 on average) were 25% off, and 100% had the right sign. So rev-vdW-DF2 missed our pass mark (0.2 eV and 25%, with differences under 50% off and 85% right in sign). Trends between faces are barely tested. No measured case had a halogen, a precursor or a large ligand, or was on Mo or a compound.", "A random 75 early fragments were searched again, about three times as hard and from another seed. In rev-vdW-DF2 that found a state over 0.1 eV lower (3% of a mean formation energy) in 6 of them, by at most 0.8 eV. The larger ones among them had had about 50 to 65 starts on PET-MAD, where later ones have 112."], "formation_energy_eV": {"reaction": "3 CH4(g) → CH3CC* + 4.5 H2(g)", "rev-vdW-DF2": 2.58, "r²SCAN+rVV10": 2.94, "optB88-vdW": 2.56, "RPBE": 3.62, "range": "1.06 eV, 36% of their mean size (0.38 eV without RPBE)", "signs": "agree"}, "in_rev-vdW-DF2": {"bonded": "C to 2 Al and 2 Ti; C to 2 Al and 1 Ti", "bonds_to_the_slab_Å": {"C1–Ti(s)": [2.04, 2.14], "C1–Al(s)": [2.12, 2.19], "C2–Al(s)": [2.06, 2.16], "C2–Ti(s)": [2.39]}, "own_bonds_Å": {"C1–C2": 1.43, "C2–C3": 1.52, "C3–H4": 1.11, "C3–H5": 1.1, "C3–H6": 1.1}, "bader_charge_e": -2.6, "bader_charges_e": {"C1": -1.51, "C2": -1.11, "C3": 0.03, "H4": -0.01, "H5": -0.01, "H6": 0.01}, "work_function_eV": {"clean": 4.29, "with_it": 4.09}, "d_band_centre_of_the_bonded_atoms_when_clean_eV": 1.13, "largest_move_of_a_slab_atom_Å": 0.29, "wavenumbers_cm-1": "137 162 169 285 354 379 470 580 888 971 1035 1219 1348 1408 1423 2869 2945 2974", "poses_and_their_eV_above_it_on_the_structures_mesh": [["C to 2 Al and 2 Ti; C to 2 Al and 1 Ti", 0.0], ["C to 1 Al and 2 Ti (×2)", 0.51]], "structure_Å": "C1 0.00 0.00 0.24; C2 -0.66 -1.09 0.87; C3 -0.31 -1.58 2.26; H4 0.76 -1.88 2.30; H5 -0.90 -2.44 2.59; H6 -0.45 -0.77 3.00; Ti(s) 0.21 -1.43 -1.33; Ti(s) 0.15 1.40 -1.23; Al(s) 2.19 0.06 0.09; Al(s) -2.11 0.19 0.15; Al(s) -1.85 -2.66 -0.03"}, "run_times": ["a search for a fragment's poses with the learned potential PET-MAD (90 atoms): 860 s on 16 vCPUs (Intel Xeon).", "relaxations with a learned potential, and not DFT (90 atoms): 15 s on one shared H100.", "rev-vdW-DF2 relaxation of a slab, 3 runs (84 to 90 atoms): 24 to 97 s each on 16 vCPUs (AMD EPYC, Intel Xeon).", "rev-vdW-DF2 single point on a slab, with a search for lower electronic states, 3 runs (84 to 90 atoms): 22 to 360 s each on 16 vCPUs (AMD EPYC).", "r²SCAN+rVV10 single point on a slab, with a search for lower electronic states, 2 runs (84 to 90 atoms): 85 to 159 s each on 16 vCPUs (AMD EPYC).", "optB88-vdW single point on a slab, with a search for lower electronic states, 2 runs (84 to 90 atoms): 35 to 72 s each on 16 vCPUs (AMD EPYC, Intel Xeon).", "RPBE single point on a slab, with a search for lower electronic states, 2 runs (84 to 90 atoms): 26 to 38 s each on 16 vCPUs (AMD EPYC).", "rev-vdW-DF2 force constants of an adsorbate by finite differences in the DFT code (90 atoms): 639 s on 16 vCPUs (AMD EPYC)."]}